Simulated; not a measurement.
{"formula": "BaSrInSbO6", "space_group": "F-43m", "property": "large polarons", "method": {"name": "r²SCAN, by Fröhlich's model and Feynman's solution of it, from the band masses, the Born charges and the vibrations at Γ", "program": "dft", "known_error": "In our tests on six simple semiconductors and halides, the electrons' coupling lay within 20% of the value that follows from measurements in five (listed by Devreese, arXiv:cond-mat/0004497) and was half of it in CuCl (whose measured phonon we took from memory), and holes, edges of d or f bands and compounds of Pb, Bi or Po weren't tested."}, "notes": ["Spin–orbit coupling is left out. Where an edge is made of the levels of In or Sb, other than s levels, it can change that carrier's mass severalfold, and the other values change with the mass.", "Masses are in electron masses, at the polar phonons' energy from each band edge, and α is the Fröhlich coupling. The model leaves out short-range forces, which can trap a carrier whatever its α.", "The remaining notes are on the crystal's structure and ground state.", "The gap of an oxide of Zn, Cd, In or tetravalent Sn in r²SCAN is often half the real one."], "caution": "Some of these results are doubtful; see the notes after them.", "values": {"electron_frohlich_coupling": null, "electron_polaron_binding_meV": null, "electron_polaron_mass_m_e": null, "hole_frohlich_coupling": null, "hole_polaron_binding_meV": null, "hole_polaron_mass_m_e": null, "mean_longitudinal_polar_phonon_meV": null}, "structure": {"cell": {"a": 8.221}, "sites": [["Ba", "4a", 0, 0, 0], ["Sr", "4b", 0.5, 0.5, 0.5], ["In", "4c", 0.25, 0.25, 0.25], ["Sb", "4d", 0.75, 0.75, 0.75], ["O", "24g", 0.5095, 0.25, 0.25]], "relaxed_in": "r²SCAN", "starting_structure": "a calculated one from the Materials Project"}, "ground_state": {"method": "r²SCAN", "program": "dft", "energy_above_hull_meV_per_atom": 24, "magnetic_order": "none"}, "notes_on_the_results": {"notes": ["A vibration at Γ is imaginary, at 126i cm⁻¹, so the crystal would distort. That vibration's kinetic energy is 100% O.", "ε∞ is 4.04. What follows is for the undistorted crystal, and leaves out any vibration that stays imaginary with the long wave's own field. By the others, 1/ε∞ − 1/ε₀, as a mean over directions, is 0.217. The longitudinal polar modes that screen most lie between 18 and 93 meV. One mean stands for them only roughly. Of all this, only ε∞ counts as a value.", "Electrons, at Γ: the conductivity mass is 0.23, and α uses ⟨√m⟩² = 0.23. Summed over the polar modes, α is 1.84, and with a mean phonon of 47 meV the length √(ħ/2mω) is 18.9 Å. The polaron is bound by 88.7 meV, and its mass is 0.32. None of these numbers for the electrons counts as a value, since the crystal would distort.", "Holes, at Γ: the conductivity mass is 1.9, and α uses ⟨√m⟩² = 1.7, over 3 bands. Summed over the polar modes, α is 5.09, and with a mean phonon of 47 meV the length √(ħ/2mω) is 6.8 Å. The polaron is bound by 259 meV, and its mass is 8.8. The bands' mixing, which is left out, would make the polaron heavier. By direction and band, the masses run from about 0.78 to 13 or more, so one mass stands for them only roughly. None of these numbers for the holes counts as a value, since the crystal would distort."]}, "run_times": {"this_property": ["r²SCAN DFPT Γ-point phonons, permittivity and Born charges with their ground state (10 atoms, 5×5×5 k-mesh, further k-points of its own for the field's response): 21 s on 16 vCPUs (AMD EPYC).", "r²SCAN single point with band energies (10 atoms, 4×4×4 k-mesh, bands at 49 k-points): 14 s on 4 vCPUs (AMD EPYC).", "Together these used 6.5 vCPU-minutes."]}}